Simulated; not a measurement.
{"formula": "Bi4V2O11", "space_group": "P-1", "property": "point defect", "of": {"defect": "F on O's site", "site": ["O", "2i", 0.0168, 0.7629, 0.4939]}, "method": {"name": "r²SCAN supercell at one k-point, searched from several starting structures in PBEsol, corrected for its size, and set against HSE06's band edges", "program": "VASP 6.6.1, with our DFT code for the band edges and the permittivity, and pydefect 0.10.1 for the correction"}, "notes": ["Only the nearest neighbours are listed, so longer bonds may be left out. In such a compound of Bi and V, HSE06's gap may be too wide as well as too narrow, and the levels' depths err with it. The edges' error also passes into the formation energies of charged states, and of those with a shallow or localised carrier."], "caution": "Some of these results are doubtful; see the notes after them.", "structure": {"cell": {"a": 5.675, "b": 5.665, "c": 8.167, "alpha": 72.41, "beta": 86.84, "gamma": 85.68}, "sites": [["Bi", "2i", 0.2508, 0.4685, 0.6642], ["Bi", "2i", 0.2617, 0.085, 0.346], ["V", "2i", 0.2283, 0.7528, 0.0264], ["O", "1a", 0, 0, 0], ["O", "2i", 0.0168, 0.7629, 0.4939], ["O", "2i", 0.1142, 0.4876, 0.1516], ["O", "2i", 0.3386, 0.7291, 0.8324], ["O", "2i", 0.4376, 0.8053, 0.1438], ["O", "2i", 0.4877, 0.2574, 0.4879]], "relaxed_in": "r²SCAN", "starting_structure": "a calculated one from the Alexandria database"}, "values": {"host_band_gap_eV": 3.3, "stable_charges": [1], "further_charges_may_be_stable": true, "transition_levels": [], "formation_energy_with_fermi_level_at_valence_band_top_eV": {"+1": -1.92}, "formation_energy_with_fermi_level_in_mid_gap_eV": -0.27, "growth_for_these_energies": {"favours_the_defect": "most", "chemical_potentials_from_elements_at_0_K_eV": {"F": -3.43, "O": -1.7}, "in_equilibrium_with": ["solid BiVO₄ from the Materials Project", "solid Bi₂₄V₂O₄₁ from the Materials Project", "solid BiOF from the Materials Project", "solid Bi₆V₃O₁₆ from the Materials Project"]}}, "ground_state": {"method": "r²SCAN", "program": "our DFT code", "energy_above_hull_meV_per_atom": 11, "magnetic_order": "none"}, "notes_on_the_results": {"notes": ["Charges from +1 to −1 were calculated, in a supercell of 68 atoms whose images lie 10.1 Å apart. There, at one mean-value k-point, away from Γ, VASP relaxed twelve defect structures with PBEsol, and then, with r²SCAN, the best at each charge that the defect held. A relaxation stops, often at its first step in the second functional, once it is predicted to gain under 4 meV more in the first or 8 meV in the second, and that gain is counted. One that runs out of steps may have up to 50 meV left. The size correction (after Kumagai and Oba) uses a static permittivity of 26 to 53 by axis. Of three sites it is on the one that is lowest at a charge of +1, by 0.66 and 1.63 eV in PBEsol. Its other charges were started only there, and on another site its levels may differ. Of the six sites that O has, only three were calculated.", "Aligned by the mean electrostatic potential, HSE06's valence-band top lies 0.46 eV below r²SCAN's, and its conduction-band bottom 0.39 eV above r²SCAN's, whose gap is 2.45 eV with the supercell's settings. These values leave out spin–orbit coupling, which narrows the ground state's gap by 0.08 eV. Unless it is said below, a deep level stays put while those edges move, so its depth changes by that edge's shift.", "It isn't known whether the defect can turn negative.", "At a charge of +1, it has 4 Bi at 2.41 to 2.65 Å and 4 O at 2.74 to 2.94 Å, where O had 4 Bi at 2.22 to 2.69 Å and 4 O at 2.71 to 2.97 Å. At a charge of 0 the defect has the localised electron. 68% of its orbital is on one V, with 7% on another V nearby. The first V's 4 bonds to O, of 1.69 to 1.80 Å, lengthen by between 0.04 and 0.08 Å.", "A known phase that wasn't calculated might rule that growth out.", "The following capture's numbers are only for information, and aren't settled, since the energy of one of its two charges isn't. At a charge of 0 the defect can capture a hole from the valence-band top, which frees 2.80 eV. The atoms then move, by 2.6 amu^½ Å in mass-weighted distance, and give 0.74 eV to phonons, so the emission peaks at 2.06 eV. Of that relaxation, 0.27 eV is the correction for the cell's size, mostly for the ions' polarisation beyond it. The motion and its forces are only those within the cell. By the forces that set off that motion, the phonons' mean energy is 80 meV, and so the Huang–Rhys factor is 9.2. That makes the band 0.57 eV wide at half its height in the cold, and 0.60 eV at 300 K. The two states' parabolas cross 1.4 eV up, which is the classical barrier to capture without light. Any error in HSE06's gap passes into these energies.", "At a charge of −1 the extra electrons spread widely from each of the search's usual starting structures that settled in PBEsol, whose conduction band lies too low. So four distorted starting structures were relaxed again at a k-point where that band lies 0.24 eV higher. None gave a settled structure with those electrons localised in the gap. A DX centre isn't ruled out.", "An electron traps itself beside it by 0.50 eV, and in the perfect crystal by 0.38 eV, so the defect hardly binds it, and the energy and levels at a charge of 0 aren't counted.", "These numbers aren't settled, and are only for information. With the Fermi level at the valence-band top, the formation energy came out at 0.88 eV at a charge of 0. A localised carrier's energy is from an orbital of the distorted cell without it, and moves with its band edge from r²SCAN to HSE06. Counted from the valence-band top, the runs put the level (+1/0) at 2.80 eV.", "F₂ and O₂ are taken as no richer than at 1000 K and 1 bar, and all else is at 0 K. With the Fermi level less than 1.92 eV above the valence-band top its energy is below zero, so it would form until it had pushed the Fermi level back.", "The remaining notes are on the crystal's structure and ground state.", "Such an estimate is often off by about 10 meV per atom. The estimate rests on a structure that a learned potential relaxed, and DFT didn't.", "Another structure of this formula, one from the Materials Project in space group P2_1/c, lies 5 meV per atom below the crystal.", "Without spin–orbit coupling, a wide gap in r²SCAN of an oxide of Bi is typically within about 10% of the measured edge of absorption."], "on_the_method": {"known_error": "Twenty donors' levels were 0.15 eV from measured ones on average, but the seven deeper than 0.1 eV were 0.4 off and the worst 1.4; formation energies were 0.5 eV off for Schottky and Frenkel pairs, nearly all in halides, and a like calculation of neutral oxygen vacancies was 0.8 eV off."}}, "run_times": {"this_property": ["Our DFT code, r²SCAN single point (17 atoms, 48 k-points): 12 s on 4 vCPUs (AMD EPYC).", "Our DFT code, HSE06 single point with band energies (17 atoms, 48 k-points, bands at 2 k-points): 2.3 min on 16 vCPUs (AMD EPYC).", "Our DFT code, r²SCAN single point with band energies (17 atoms, 80 k-points, bands at 4 k-points): 10 s on 16 vCPUs (AMD EPYC).", "Our DFT code, r²SCAN DFPT Γ-point phonons, permittivity and Born charges with their ground state (17 atoms, 72 k-points, further k-points of its own for the field's response): 67 s on 16 vCPUs (AMD EPYC).", "Our DFT code, r²SCAN DFPT Γ-point phonons with their ground state (17 atoms, 280 k-points): 4.5 min on 16 vCPUs (AMD EPYC).", "pydefect, finite-size charge corrections, 19 runs: 2 to 4 s each on 4 vCPUs (AMD EPYC), summing to 47 s.", "Its runs, timed or not, include those on the perfect crystal, and any on an element, but not those behind its hull of competing phases."]}}